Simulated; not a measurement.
{"formula": "K3Ca(PO4)2", "space_group": "C2/m", "property": "electric field gradients and quadrupole couplings", "method": {"name": "r²SCAN", "program": "dft", "known_error": "In our tests on 74 crystals, none a known magnet or with a U, 83 quadrupole couplings lay typically 10% from the measured ones, but small ones can be far off, and in four salts with nearly degenerate d orbitals Fe's Mössbauer splittings were mostly 1.6 to 3 times too large."}, "notes": ["The gradients are for atoms at rest. Vzz is the tensor's principal value of largest size. A coupling is the size of eQVzz/h, for the isotope's tabulated quadrupole moment Q (Stone, IAEA, INDC(NDS)-0833, 2021). A site's number counts its element's sites in the structure's order.", "The gradients are those of the magnetic state, whose order, uneven filling of the orbitals or slight distortion can give a site a gradient or an asymmetry that the structure's symmetry forbids. Where it makes a site's atoms differ, the largest is given. An NQR line leaves out the hyperfine field of that order, which would split it.", "The remaining notes are on the crystal's structure and ground state.", "Where the moments lie on non-metals, the gap in r²SCAN can be far narrower than a hybrid functional's.", "r²SCAN can choose the wrong magnetic order, or give one to a crystal that really has none."], "caution": "The crystal's structure or ground state is in some doubt; see the notes after the results.", "structure": {"cell": {"a": 9.92, "b": 5.69, "c": 7.366, "beta": 96.02}, "sites": [["K", "2a", 0, 0, 0], ["K", "4i", 0.3291, 0, 0.3087], ["Ca", "2c", 0, 0, 0.5], ["P", "4i", 0.3469, 0, 0.7559], ["O", "4i", 0.1915, 0, 0.7158], ["O", "4i", 0.3761, 0, 0.9679], ["O", "8j", 0.0928, 0.279, 0.3242]], "relaxed_in": "r²SCAN", "starting_structure": "a calculated one from the Alexandria database"}, "values": {"sites": {"K1": {"Vzz_1e21_V_per_m2": 2.02, "asymmetry": 0.0, "Vzz_axis": "at 67° to its shortest bond (to O)", "isotope": "39K", "quadrupole_coupling_size_MHz": 2.95, "highest_NQR_line_MHz": 1.48}, "K2": {"Vzz_1e21_V_per_m2": 1.2, "asymmetry": 0.21, "Vzz_axis": "at 55° to its shortest bond (to O)", "isotope": "39K", "quadrupole_coupling_size_MHz": 1.74, "highest_NQR_line_MHz": 0.878}, "Ca": {"Vzz_1e21_V_per_m2": 0.95, "asymmetry": 0.61, "isotope": "43Ca", "quadrupole_coupling_size_MHz": 0.936, "highest_NQR_line_MHz": 0.193}, "P": {"Vzz_1e21_V_per_m2": 0.69, "asymmetry": 0.14}, "O1": {"Vzz_1e21_V_per_m2": 7.3, "asymmetry": 0.64, "isotope": "17O", "quadrupole_coupling_size_MHz": 4.52, "highest_NQR_line_MHz": 1.27}, "O2": {"Vzz_1e21_V_per_m2": -10.4, "asymmetry": 0.46, "isotope": "17O", "quadrupole_coupling_size_MHz": 6.44, "highest_NQR_line_MHz": 1.86}, "O3": {"Vzz_1e21_V_per_m2": 7.99, "asymmetry": 0.12, "isotope": "17O", "quadrupole_coupling_size_MHz": 4.94, "highest_NQR_line_MHz": 1.48}}}, "ground_state": {"method": "r²SCAN", "program": "dft", "energy_above_hull_meV_per_atom": 32, "magnetic_order": "ferromagnetic", "kind_of_order_is_decided_in_this_method": false}, "notes_on_the_results": {"notes": ["The remaining notes are on the crystal's structure and ground state.", "The crystal's relaxation began in space group P-3m1 with 14 atoms in the primitive cell, and didn't keep that symmetry.", "The magnetic order is undecided, since the lowest states are too close to rank with confidence.", "The gap depends on the order: in r²SCAN and on the same k-points, another state, with opposed spins and no net moment, has a gap that is 0.14 eV wider."]}, "run_times": {"this_property": ["r²SCAN single point with electric field gradients (28 atoms, 144 k-points, spin-polarised): 75 s on 16 vCPUs (Intel Xeon)."]}}